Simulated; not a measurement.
{"formula": "MgCdTe2", "space_group": "P-4m2", "property": "point defect", "of": {"defect": "interstitial Te"}, "method": {"name": "HSE06 supercell at one k-point, with the atoms held where r²SCAN+rVV10 left them after a search in PBEsol, and corrected for its size", "program": "VASP 6.6.1, with our DFT code for the band gap and the permittivities, and pydefect 0.10.1 for the correction", "known_error": "This sort of defect wasn't checked systematically, but donors' levels deeper than 0.1 eV were 0.3 eV from measured ones on average, and anion vacancies' 0.5 eV."}, "notes": ["Charges from +2 to −2 were calculated, in a supercell of 48 atoms whose images lie 12.1 Å apart. There, at one mean-value k-point, away from Γ, VASP relaxed 16 defect structures with PBEsol, and then, with r²SCAN+rVV10, the best at each charge that the defect held. A relaxation stops, often at its first step in the second functional, once it is predicted to gain under 4 meV more in the first or 8 meV in the second, and that gain is counted. One that runs out of steps may have up to 50 meV left. The size correction (after Kumagai and Oba) uses a static permittivity of 8.6 to 8.7 by axis.", "The remaining notes are on the crystal's structure and ground state.", "The gap in r²SCAN+rVV10 is typically 20 to 30% too narrow, by our tests.", "With spin–orbit coupling a gap in r²SCAN+rVV10 is usually too narrow, so it needn't be nearer the real one than the gap without."], "caution": "Some of these results are doubtful; see the notes after them.", "structure": {"cell": {"a": 4.589, "c": 6.454}, "sites": [["Mg", "1a", 0, 0, 0], ["Cd", "1c", 0.5, 0.5, 0.5], ["Te", "2g", 0, 0.5, 0.2445]], "relaxed_in": "r²SCAN+rVV10", "starting_structure": "a calculated one from the Materials Project"}, "values": {"host_band_gap_eV": 2.37, "stable_charges": [2, 1, 0], "transition_levels": [{"charges": "+2/+1", "above_valence_band_eV": 0.19, "below_conduction_band_eV": 2.18}, {"charges": "+1/0", "above_valence_band_eV": 0.31, "below_conduction_band_eV": 2.06}]}, "ground_state": {"method": "r²SCAN+rVV10", "program": "our DFT code", "energy_above_hull_meV_per_atom": 3, "magnetic_order": "none"}, "notes_on_the_results": {"notes": ["VASP then ran HSE06 on five of the defect's structures and on the perfect cell, with the atoms held. Those are the states that were stable in r²SCAN or might become so, and the hybrid hasn't tested any other charge. The valence-band top is the perfect cell's highest level, moved by r²SCAN's step from its k-point to the true top, and the gap of 2.4 eV is HSE06's by our DFT code. These values leave out spin–orbit coupling, which narrows the ground state's gap by 0.25 eV.", "As the Fermi level rises through the gap, the defect's charge goes from +2 to +1, then 0. (+2/+1) lies 0.19 eV above the valence-band top and 2.18 eV below the conduction-band bottom. (+1/0) lies 0.31 eV above the valence-band top and 2.06 eV below the conduction-band bottom. No negative state was found to be stable in the gap (though the crossing (0/−2) lies only 0.26 eV inside the conduction band).", "Counting from the valence-band top, the study from r²SCAN+rVV10's energies, in the same gap, has (+2/+1) at 0.13 eV; (+1/0) at 0.36 eV.", "At a charge of 0, it has 1 Cd at 2.77 Å, 2 Te at 2.79 to 3.37 Å and 2 Mg at 2.91 Å, and one Te atom has moved 1.4 Å away from it. At a charge of +1, with one unpaired electron and 62% of the atoms' spin on two Te, it has 1 Te at 2.74 Å, 1 Cd at 2.85 Å and 2 Mg at 3.00 Å, and one Te atom has moved 1.4 Å away from it. At a charge of +2, it has 3 Te at 2.83 to 3.26 Å and 1 Mg at 2.89 Å, and one Mg atom has moved 2.0 Å away from it.", "That near the valence-band top, and at so high a charge, (+2/+1) may not lie in the gap at all, given the error of the correction for the cell's size. Not every starting structure settled in the search for a distortion that traps a hole at a charge of −2, so a lower state at a charge of −1 may have been missed.", "Each charge's spin was chosen at a k-point that splits degenerate levels, and in PBEsol unless another came close there, so a higher one may be the true one. Only its likeliest places were calculated, so a lower one may have been missed. At a charge of +2 it has pushed one Mg so far that it may have taken that atom's site, and left that atom as the interstitial. The two may then cost less apart. Only the nearest neighbours are listed, so longer bonds may be left out.", "The charge +1 is stable by only 0.06 eV, which is within this method's error, so it may not be stable at all."]}, "run_times": {"this_property": ["Our DFT code, r²SCAN single point, 2 runs (4 atoms): 6 s (64 k-points) and 6 s (256 k-points) on 4 vCPUs (AMD EPYC).", "Our DFT code, r²SCAN single point with band energies, 3 runs (4 atoms): from 4 s (245 k-points, bands at 4 k-points) to 9 s (64 k-points, bands at 66 k-points) on 4 vCPUs, summing to 19 s.", "Our DFT code, HSE06 single point with band energies (4 atoms, 64 k-points, bands at 1 k-point): 11 s on 16 vCPUs (AMD EPYC).", "Our DFT code, r²SCAN DFPT Γ-point phonons, permittivity and Born charges with their ground state (4 atoms, 108 k-points, further k-points of its own for the field's response): 1.9 min on 4 vCPUs (Intel Xeon Platinum 8259CL).", "pydefect, finite-size charge corrections, 30 runs: 1 to 5 s each on 4 vCPUs, summing to 72 s.", "Its runs, timed or not, include those on the perfect crystal, and the semilocal search for the defect's structures."]}}